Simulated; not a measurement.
{"formula": "PdH", "space_group": "Fm-3m", "property": "a first look at the mean thermal expansion and, from orthorhombic up, each axis's", "method": {"name": "quasi-harmonic phonons in a learned potential, starting from the crystal as relaxed in r²SCAN", "program": "the learned potential PET-MAD", "settings": {"potential": "PET-MAD"}, "in_general": "The potential, not DFT, relaxes the crystal, whose phonons are calculated with it pulled and pushed. Grüneisen's relation gives the expansion, at the volume of 0 K. A potential's phonons can change erratically with strain. Which axis expands most is often wrong. The potential gives the forces and stresses. Our own scripts relax the crystal and take its compliance and force constants by finite differences, phonopy interpolates those, and the scripts sum over the modes."}, "caution": "Some of these results are doubtful; see the notes after them.", "structure": {"cell": {"a": 4.101}, "sites": [["Pd", "4a", 0, 0, 0], ["H", "4b", 0.5, 0.5, 0.5]], "relaxed_in": "r²SCAN", "starting_structure": "a measured one from the Crystallography Open Database"}, "values": {"mean_linear_thermal_expansion_at_300_K_by_a_learned_potential_in_10⁻⁶/K": null, "mean_linear_thermal_expansion_from_300_to_1000_K_by_a_learned_potential_in_10⁻⁶/K": null, "mean_Grüneisen_parameter_at_300_K_by_a_learned_potential": null, "thermal_pressure_coefficient_at_300_K_by_a_learned_potential_in_MPa/K": null, "Reuss_bulk_modulus_at_300_K_by_a_learned_potential_in_GPa": null, "heat_capacity_at_constant_pressure_at_300_K_by_a_learned_potential_in_J/(K·mol_of_atoms)": null, "thermal_expansion_along_a_at_300_K_by_a_learned_potential_in_10⁻⁶/K": null, "thermal_expansion_along_b_at_300_K_by_a_learned_potential_in_10⁻⁶/K": null, "thermal_expansion_along_c_at_300_K_by_a_learned_potential_in_10⁻⁶/K": null}, "notes_on_the_results": {"notes": ["Thermal expansion, quasi-harmonic to first order, in the learned potential PET-MAD, which learned r²SCAN: not settled, since on a structure that the potential relaxed and DFT didn't, the crystal's phonons, averaged over its pulls and pushes, have an imaginary mode of 374i cm⁻¹ at q = (0.34, 0.30, 0.02), which has 97% of its kinetic energy on H. It may be unstable, or turn so under a slight strain, but a potential can also invent such a mode. Here q is in the reciprocal axes of the conventional cell."]}, "run_times": {"this_calculation": ["The learned potential PET-MAD, relaxation (2 atoms): 12 s on 4 vCPUs (Intel Xeon).", "The learned potential PET-MAD, relaxation, and quasi-harmonic phonons in supercells (2-atom unit cell): 28 s on 4 vCPUs (Intel Xeon).", "Together these used 2.7 vCPU-minutes."]}}